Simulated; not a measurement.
{"material": "amorphous Er₂Hf₂O₇ on GaN", "family": "amorphous insulators on GaN and silicon carbide", "design": {"channel": "GaN", "host": "Hf", "guest": "Er", "share": 0.5, "nitrogen": 0}, "what": "one periodic stack of amorphous Er₂Hf₂O₇ and GaN(0001), with two interfaces", "formula": "Er18Ga120Hf18H18N120O72", "method": "Quenched from the melt with the learned potential PET-MAD, and partly relaxed in r²SCAN (our DFT code) with the channel's inner planes held. The barriers use this stack's line-up, HSE06 edges for the channel, and dielectric-dependent PBE0 edges for the vibrating glass. The channel is two mirrored halves, whose backs are capped with hydrogen and face each other across a gap.", "check_against_measurements": {"summary": "Barriers for holes were compared with 18 photoemission values from three groups, mostly of simple oxides on GaN. A change of insulator within one group's values was 0.63 eV off, against 1.03 eV for predicting no change, but among the metal oxides alone it was hardly better than predicting no change. Barriers for electrons failed the same check (1.6 eV off, no better than no change), and oxynitrides, the interface's own dipole and the other properties are unchecked.", "properties": {"barrier for holes": {"bar": "missed, with an error in a change of 0.63 eV, where 0.5 was allowed and predicting no change gives 1.03", "least_change_taken_as_resolved": "0.65 eV"}}, "failed": {"barrier for electrons": "an error in a change of 1.63 eV, against a bar of 0.50 and 1.60 for predicting no change"}}, "caveats": ["The learned potential treated Er as Y. DFT has Er with its 4f shell in the core, so the edges leave out any 4f levels.", "The hybrid's gaps of these glasses can miss those of real films by about 2 eV either way. Silica's is 9.9 eV against a measured 8.9 (Afanas'ev and Stesmans, 2000), and MgO's barriers on GaN are 2.3 eV for holes and 0.1 for electrons, against a measured 1.2 and 2.8 (Supardan and colleagues, 2019)."], "caution": "Some of these results are doubtful; see the notes after them.", "against_photoemission": "This very pair wasn't compared. In the check's HfO₂ on GaN, the barrier for holes is 0.31 eV above the median of 2 series of measurements (whose values span 1.3 eV). This design may miss by another amount.", "quench_ps": 13.8, "barriers_ev": {"electrons": 2.051, "holes": 0.841}, "r2scan_gap_at_one_k_point_ev": 2.197, "largest_force_left_ev_angstrom": 0.076, "structure_from_learned_potential": {"lattice_angstrom": [[9.567, 5.524, 0.0], [-9.567, 5.524, 0.0], [0.0, 0.0, 44.956]], "sites_fractional": [["Ga", 0.0036, 0.5025, 0.6236], ["Ga", 0.1687, 0.8316, 0.6242], ["Ga", 0.0079, 0.9967, 0.6236], ["Ga", 0.1687, 0.3305, 0.6245], ["Ga", 0.3384, 0.6684, 0.6238], ["Ga", 0.3346, 0.1647, 0.6254], ["Ga", 0.5038, 0.5032, 0.6257], ["Ga", 0.674, 0.8373, 0.624], ["Ga", 0.499, 0.997, 0.6232], ["Ga", 0.6689, 0.3374, 0.6219], ["Ga", 0.8372, 0.6665, 0.6254], ["Ga", 0.8343, 0.169, 0.6219], ["N", 0.172, 0.6681, 0.6096], ["N", 0.3333, 0.9992, 0.6099], ["N", 0.1706, 0.1667, 0.6096], ["N", 0.3354, 0.4984, 0.6105], ["N", 0.5049, 0.8342, 0.6094], ["N", 0.499, 0.3342, 0.6106], ["N", 0.671, 0.6673, 0.6105], ["N", 0.8411, 0.0036, 0.6102], ["N", 0.6664, 0.1673, 0.6091], ["N", 0.837, 0.5014, 0.6093], ["N", 0.0016, 0.8292, 0.6094], ["N", 0.0036, 0.335, 0.61], ["Ga", 0.1677, 0.6673, 0.5663], ["Ga", 0.333, 0.0, 0.5665], ["Ga", 0.1674, 0.1668, 0.5665], ["Ga", 0.3338, 0.4996, 0.5668], ["Ga", 0.5006, 0.8333, 0.5662], ["Ga", 0.499, 0.3334, 0.5668], ["Ga", 0.6673, 0.6663, 0.5669], ["Ga", 0.8345, 0.0001, 0.5664], ["Ga", 0.6663, 0.1666, 0.5659], ["Ga", 0.8342, 0.5009, 0.5662], ["Ga", 0.9999, 0.8323, 0.5663], ["Ga", 0.0011, 0.334, 0.5663], ["N", 0.0, 0.5, 0.5521], ["N", 0.1667, 0.8333, 0.5521], ["N", 0.0, 0.0, 0.5521], ["N", 0.1667, 0.3333, 0.5521], ["N", 0.3333, 0.6667, 0.5521], ["N", 0.3333, 0.1667, 0.5521], ["N", 0.5, 0.5, 0.5521], ["N", 0.6667, 0.8333, 0.5521], ["N", 0.5, 0.0, 0.5521], ["N", 0.6667, 0.3333, 0.5521], ["N", 0.8333, 0.6667, 0.5521], ["N", 0.8333, 0.1667, 0.5521], ["Ga", 0.0, 0.5, 0.5086], ["Ga", 0.1667, 0.8333, 0.5086], ["Ga", 0.0, 0.0, 0.5086], ["Ga", 0.1667, 0.3333, 0.5086], ["Ga", 0.3333, 0.6667, 0.5086], ["Ga", 0.3333, 0.1667, 0.5086], ["Ga", 0.5, 0.5, 0.5086], ["Ga", 0.6667, 0.8333, 0.5086], ["Ga", 0.5, 0.0, 0.5086], ["Ga", 0.6667, 0.3333, 0.5086], ["Ga", 0.8333, 0.6667, 0.5086], ["Ga", 0.8333, 0.1667, 0.5086], ["N", 0.1667, 0.6667, 0.4943], ["N", 0.3333, 1.0, 0.4943], ["N", 0.1667, 0.1667, 0.4943], ["N", 0.3333, 0.5, 0.4943], ["N", 0.5, 0.8333, 0.4943], ["N", 0.5, 0.3333, 0.4943], ["N", 0.6667, 0.6667, 0.4943], ["N", 0.8333, 1.0, 0.4943], ["N", 0.6667, 0.1667, 0.4943], ["N", 0.8333, 0.5, 0.4943], ["N", 0.0, 0.8333, 0.4943], ["N", 1.0, 0.3333, 0.4943], ["Ga", 0.1667, 0.6667, 0.4508], ["Ga", 0.3333, 1.0, 0.4508], ["Ga", 0.1667, 0.1667, 0.4508], ["Ga", 0.3333, 0.5, 0.4508], ["Ga", 0.5, 0.8333, 0.4508], ["Ga", 0.5, 0.3333, 0.4508], ["Ga", 0.6667, 0.6667, 0.4508], ["Ga", 0.8333, 1.0, 0.4508], ["Ga", 0.6667, 0.1667, 0.4508], ["Ga", 0.8333, 0.5, 0.4508], ["Ga", 0.0, 0.8333, 0.4508], ["Ga", 1.0, 0.3333, 0.4508], ["N", 0.0, 0.5, 0.4366], ["N", 0.1667, 0.8333, 0.4366], ["N", 0.0, 0.0, 0.4366], ["N", 0.1667, 0.3333, 0.4366], ["N", 0.3333, 0.6667, 0.4366], ["N", 0.3333, 0.1667, 0.4366], ["N", 0.5, 0.5, 0.4366], ["N", 0.6667, 0.8333, 0.4366], ["N", 0.5, 0.0, 0.4366], ["N", 0.6667, 0.3333, 0.4366], ["N", 0.8333, 0.6667, 0.4366], ["N", 0.8333, 0.1667, 0.4366], ["Ga", 0.0, 0.5, 0.393], ["Ga", 0.1667, 0.8333, 0.393], ["Ga", 0.0, 0.0, 0.393], ["Ga", 0.1667, 0.3333, 0.393], ["Ga", 0.3333, 0.6667, 0.393], ["Ga", 0.3333, 0.1667, 0.393], ["Ga", 0.5, 0.5, 0.393], ["Ga", 0.6667, 0.8333, 0.393], ["Ga", 0.5, 0.0, 0.393], ["Ga", 0.6667, 0.3333, 0.393], ["Ga", 0.8333, 0.6667, 0.393], ["Ga", 0.8333, 0.1667, 0.393], ["N", 0.1667, 0.6667, 0.3788], ["N", 0.3333, 1.0, 0.3788], ["N", 0.1667, 0.1667, 0.3788], ["N", 0.3333, 0.5, 0.3788], ["N", 0.5, 0.8333, 0.3788], ["N", 0.5, 0.3333, 0.3788], ["N", 0.6667, 0.6667, 0.3788], ["N", 0.8333, 1.0, 0.3788], ["N", 0.6667, 0.1667, 0.3788], ["N", 0.8333, 0.5, 0.3788], ["N", 0.0, 0.8333, 0.3788], ["N", 1.0, 0.3333, 0.3788], ["H", 0.3333, 1.0, 0.3561], ["H", 0.1667, 0.1667, 0.3561], ["H", 0.3333, 0.5, 0.3561], ["H", 0.5, 0.8333, 0.3561], ["H", 0.6667, 0.6667, 0.3561], ["H", 0.6667, 0.1667, 0.3561], ["H", 0.8333, 0.5, 0.3561], ["H", 0.0, 0.8333, 0.3561], ["H", 1.0, 0.3333, 0.3561], ["Ga", 0.9971, 0.4993, 0.9978], ["Ga", 0.1619, 0.831, 0.0007], ["Ga", 0.9962, 0.9971, 0.0001], ["Ga", 0.1645, 0.3355, 0.9981], ["Ga", 0.3313, 0.6668, 0.0003], ["Ga", 0.3307, 0.1673, 0.0076], ["Ga", 0.4945, 0.5005, 0.9991], ["Ga", 0.6654, 0.8344, 0.0075], ["Ga", 0.4974, 0.003, 0.0006], ["Ga", 0.6661, 0.3375, 0.9971], ["Ga", 0.8352, 0.671, 0.9987], ["Ga", 0.8298, 0.1698, 0.9995], ["N", 0.1638, 0.6651, 0.0142], ["N", 0.3298, 0.9993, 0.0152], ["N", 0.1632, 0.1678, 0.0142], ["N", 0.33, 0.4998, 0.0143], ["N", 0.4985, 0.8363, 0.0148], ["N", 0.499, 0.3356, 0.0139], ["N", 0.664, 0.6656, 0.0143], ["N", 0.8317, 0.0027, 0.0149], ["N", 0.6628, 0.1702, 0.0139], ["N", 0.8311, 0.5017, 0.0132], ["N", 0.9984, 0.8339, 0.0152], ["N", 0.9985, 0.3338, 0.0137], ["Ga", 0.1654, 0.6654, 0.0574], ["Ga", 0.3326, 0.9983, 0.0589], ["Ga", 0.1647, 0.1674, 0.0583], ["Ga", 0.3326, 0.4995, 0.0574], ["Ga", 0.4983, 0.8334, 0.0587], ["Ga", 0.5024, 0.3354, 0.0581], ["Ga", 0.6669, 0.665, 0.0582], ["Ga", 0.8347, 0.0022, 0.0586], ["Ga", 0.6668, 0.168, 0.0572], ["Ga", 0.8337, 0.5001, 0.0567], ["Ga", 0.9996, 0.8329, 0.0579], ["Ga", 0.0002, 0.3343, 0.057], ["N", 0.0, 0.5, 0.072], ["N", 0.1667, 0.8333, 0.072], ["N", 0.0, 0.0, 0.072], ["N", 0.1667, 0.3333, 0.072], ["N", 0.3333, 0.6667, 0.072], ["N", 0.3333, 0.1667, 0.072], ["N", 0.5, 0.5, 0.072], ["N", 0.6667, 0.8333, 0.072], ["N", 0.5, 0.0, 0.072], ["N", 0.6667, 0.3333, 0.072], ["N", 0.8333, 0.6667, 0.072], ["N", 0.8333, 0.1667, 0.072], ["Ga", 0.0, 0.5, 0.1155], ["Ga", 0.1667, 0.8333, 0.1155], ["Ga", 0.0, 0.0, 0.1155], ["Ga", 0.1667, 0.3333, 0.1155], ["Ga", 0.3333, 0.6667, 0.1155], ["Ga", 0.3333, 0.1667, 0.1155], ["Ga", 0.5, 0.5, 0.1155], ["Ga", 0.6667, 0.8333, 0.1155], ["Ga", 0.5, 0.0, 0.1155], ["Ga", 0.6667, 0.3333, 0.1155], ["Ga", 0.8333, 0.6667, 0.1155], ["Ga", 0.8333, 0.1667, 0.1155], ["N", 0.1667, 0.6667, 0.1298], ["N", 0.3333, 1.0, 0.1298], ["N", 0.1667, 0.1667, 0.1298], ["N", 0.3333, 0.5, 0.1298], ["N", 0.5, 0.8333, 0.1298], ["N", 0.5, 0.3333, 0.1298], ["N", 0.6667, 0.6667, 0.1298], ["N", 0.8333, 1.0, 0.1298], ["N", 0.6667, 0.1667, 0.1298], ["N", 0.8333, 0.5, 0.1298], ["N", 0.0, 0.8333, 0.1298], ["N", 1.0, 0.3333, 0.1298], ["Ga", 0.1667, 0.6667, 0.1733], ["Ga", 0.3333, 1.0, 0.1733], ["Ga", 0.1667, 0.1667, 0.1733], ["Ga", 0.3333, 0.5, 0.1733], ["Ga", 0.5, 0.8333, 0.1733], ["Ga", 0.5, 0.3333, 0.1733], ["Ga", 0.6667, 0.6667, 0.1733], ["Ga", 0.8333, 1.0, 0.1733], ["Ga", 0.6667, 0.1667, 0.1733], ["Ga", 0.8333, 0.5, 0.1733], ["Ga", 0.0, 0.8333, 0.1733], ["Ga", 1.0, 0.3333, 0.1733], ["N", 0.0, 0.5, 0.1876], ["N", 0.1667, 0.8333, 0.1876], ["N", 0.0, 0.0, 0.1876], ["N", 0.1667, 0.3333, 0.1876], ["N", 0.3333, 0.6667, 0.1876], ["N", 0.3333, 0.1667, 0.1876], ["N", 0.5, 0.5, 0.1876], ["N", 0.6667, 0.8333, 0.1876], ["N", 0.5, 0.0, 0.1876], ["N", 0.6667, 0.3333, 0.1876], ["N", 0.8333, 0.6667, 0.1876], ["N", 0.8333, 0.1667, 0.1876], ["Ga", 0.0, 0.5, 0.2311], ["Ga", 0.1667, 0.8333, 0.2311], ["Ga", 0.0, 0.0, 0.2311], ["Ga", 0.1667, 0.3333, 0.2311], ["Ga", 0.3333, 0.6667, 0.2311], ["Ga", 0.3333, 0.1667, 0.2311], ["Ga", 0.5, 0.5, 0.2311], ["Ga", 0.6667, 0.8333, 0.2311], ["Ga", 0.5, 0.0, 0.2311], ["Ga", 0.6667, 0.3333, 0.2311], ["Ga", 0.8333, 0.6667, 0.2311], ["Ga", 0.8333, 0.1667, 0.2311], ["N", 0.1667, 0.6667, 0.2453], ["N", 0.3333, 1.0, 0.2453], ["N", 0.1667, 0.1667, 0.2453], ["N", 0.3333, 0.5, 0.2453], ["N", 0.5, 0.8333, 0.2453], ["N", 0.5, 0.3333, 0.2453], ["N", 0.6667, 0.6667, 0.2453], ["N", 0.8333, 1.0, 0.2453], ["N", 0.6667, 0.1667, 0.2453], ["N", 0.8333, 0.5, 0.2453], ["N", 0.0, 0.8333, 0.2453], ["N", 1.0, 0.3333, 0.2453], ["H", 0.3333, 1.0, 0.268], ["H", 0.1667, 0.1667, 0.268], ["H", 0.3333, 0.5, 0.268], ["H", 0.5, 0.8333, 0.268], ["H", 0.6667, 0.6667, 0.268], ["H", 0.6667, 0.1667, 0.268], ["H", 0.8333, 0.5, 0.268], ["H", 0.0, 0.8333, 0.268], ["H", 1.0, 0.3333, 0.268], ["O", 0.8334, 0.9775, 0.7242], ["O", 0.2947, 0.3539, 0.7527], ["Er", 0.339, 0.3045, 0.805], ["Er", 0.9546, 0.1074, 0.6869], ["O", 0.6856, 0.1629, 0.7257], ["Er", 0.2506, 0.9684, 0.8141], ["O", 0.8364, 0.6911, 0.9586], ["Hf", 0.6849, 0.9904, 0.748], ["O", 0.1468, 0.1299, 0.7158], ["O", 0.6618, 0.5059, 0.8837], ["O", 0.6755, 0.6497, 0.835], ["Hf", 0.3206, 0.8092, 0.7468], ["O", 0.3248, 0.9748, 0.7246], ["O", 0.1584, 0.315, 0.6661], ["O", 0.512, 0.8272, 0.723], ["O", 0.35, 0.6844, 0.96], ["O", 0.0295, 0.9911, 0.6641], ["O", 0.3622, 0.5312, 0.7118], ["O", 0.5376, 0.6416, 0.9027], ["Hf", 0.6524, 0.8551, 0.8869], ["O", 0.7084, 0.8809, 0.7816], ["O", 0.4867, 0.877, 0.9051], ["O", 0.698, 0.2053, 0.8454], ["O", 0.0251, 0.5246, 0.6643], ["O", 0.5255, 0.4987, 0.7839], ["Er", 0.6778, 0.4998, 0.6967], ["O", 0.9445, 0.6409, 0.904], ["Er", 0.8688, 0.8188, 0.75], ["Er", 0.5275, 0.8436, 0.8124], ["Hf", 0.9986, 0.4968, 0.9152], ["O", 0.2407, 0.8922, 0.9023], ["O", 0.3844, 0.6809, 0.7746], ["O", 0.7418, 0.9788, 0.8478], ["Er", 0.9907, 0.1591, 0.9324], ["O", 0.669, 0.3379, 0.6634], ["O", 0.8339, 0.512, 0.8341], ["O", 0.1206, 0.2651, 0.7956], ["Hf", 0.3273, 0.8321, 0.9355], ["Hf", 0.6923, 0.5027, 0.8029], ["O", 0.7872, 0.3341, 0.8974], ["O", 0.7673, 0.0589, 0.905], ["O", 0.8191, 0.8253, 0.8959], ["Hf", 0.0854, 0.2016, 0.7525], ["O", 0.8621, 0.5052, 0.7183], ["Er", 0.2999, 0.7715, 0.8694], ["Er", 0.6466, 0.1582, 0.9319], ["O", 0.8679, 0.6562, 0.7825], ["O", 0.0126, 0.3267, 0.9001], ["Er", 0.0228, 0.8568, 0.9284], ["Hf", 0.2952, 0.1683, 0.8856], ["Er", 0.5001, 0.1713, 0.7521], ["Hf", 0.6401, 0.3251, 0.8656], ["Hf", 0.5252, 0.7103, 0.689], ["O", 0.3545, 0.6639, 0.6646], ["Hf", 0.0238, 0.6421, 0.8074], ["Hf", 0.1884, 0.9857, 0.6934], ["Er", 0.8986, 0.0616, 0.809], ["O", 0.1598, 0.828, 0.6658], ["Hf", 0.6538, 0.1701, 0.6817], ["O", 0.4755, 0.999, 0.9599], ["Er", 0.8712, 0.3602, 0.7528], ["O", 0.8152, 0.1615, 0.9594], ["O", 0.4874, 0.7296, 0.8551], ["O", 0.5071, 0.9726, 0.7701], ["O", 0.346, 0.1372, 0.7834], ["O", 0.6867, 0.3495, 0.7763], ["O", 0.3224, 0.1516, 0.6668], ["O", 0.6824, 0.8416, 0.6646], ["O", 0.8568, 0.159, 0.7708], ["O", 0.9896, 0.4916, 0.9575], ["O", 0.6325, 0.6508, 0.726], ["Er", 0.3374, 0.3217, 0.6968], ["O", 0.6539, 0.34, 0.9563], ["O", 0.1715, 0.6648, 0.7193], ["O", 0.1199, 0.0781, 0.9077], ["O", 0.2109, 0.6231, 0.91], ["O", 0.1862, 0.7856, 0.781], ["O", 0.9887, 0.9945, 0.9603], ["O", 0.0255, 0.4692, 0.7889], ["O", 0.025, 0.3045, 0.7234], ["O", 0.505, 0.0083, 0.664], ["O", 0.32, 0.463, 0.8342], ["O", 0.0177, 0.8261, 0.7166], ["O", 0.2496, 0.1328, 0.8433], ["Er", 0.6715, 0.5357, 0.9321], ["Hf", 0.0071, 0.6625, 0.6926], ["O", 0.8199, 0.1735, 0.6639], ["O", 0.4908, 0.1936, 0.8935], ["O", 0.055, 0.7998, 0.8352], ["O", 0.1685, 0.334, 0.9573], ["Hf", 0.8368, 0.1974, 0.8713], ["Er", 0.1648, 0.4915, 0.6922], ["Er", 0.8597, 0.6966, 0.8638], ["O", 0.5286, 0.3699, 0.8351], ["O", 0.5146, 0.5157, 0.6677], ["O", 0.9846, 0.2503, 0.8411], ["O", 0.0091, 0.0085, 0.7744], ["Er", 0.3323, 0.51, 0.9294], ["O", 0.1387, 0.5975, 0.8397], ["O", 0.4916, 0.5026, 0.9587], ["O", 0.5109, 0.3085, 0.716], ["Hf", 0.5011, 0.5408, 0.8615], ["Hf", 0.4487, 0.5667, 0.7529], ["Hf", 0.128, 0.4239, 0.8221], ["O", 0.3553, 0.3694, 0.8909], ["O", 0.3924, 0.9114, 0.8326], ["O", 0.848, 0.6478, 0.6663], ["O", 0.1704, 0.8355, 0.9602]]}, "structure_after_r2scan": {"lattice_angstrom": [[9.567, 5.524, 0.0], [-9.567, 5.524, 0.0], [0.0, 0.0, 44.956]], "sites_fractional": [["Ga", 0.0034, 0.5022, 0.6241], ["Ga", 0.1676, 0.8315, 0.6247], ["Ga", 0.006, 0.9966, 0.6243], ["Ga", 0.1684, 0.3305, 0.6251], ["Ga", 0.3376, 0.6677, 0.6243], ["Ga", 0.3331, 0.1643, 0.626], ["Ga", 0.5029, 0.502, 0.6262], ["Ga", 0.672, 0.8358, 0.6241], ["Ga", 0.4987, 0.9972, 0.6235], ["Ga", 0.6684, 0.337, 0.6224], ["Ga", 0.8361, 0.6656, 0.626], ["Ga", 0.8336, 0.1683, 0.6223], ["N", 0.1715, 0.6683, 0.61], ["N", 0.3326, 0.9991, 0.6103], ["N", 0.1695, 0.1663, 0.6099], ["N", 0.3352, 0.4983, 0.6107], ["N", 0.5035, 0.8338, 0.6096], ["N", 0.4985, 0.3334, 0.6109], ["N", 0.67, 0.6661, 0.6108], ["N", 0.8395, 0.0028, 0.6103], ["N", 0.6664, 0.1674, 0.6093], ["N", 0.8369, 0.5011, 0.6096], ["N", 0.0006, 0.8292, 0.6099], ["N", 0.0032, 0.3347, 0.6103], ["Ga", 0.1677, 0.6674, 0.5666], ["Ga", 0.3328, 0.0001, 0.5668], ["Ga", 0.1673, 0.1669, 0.5668], ["Ga", 0.3337, 0.4995, 0.5671], ["Ga", 0.5003, 0.8333, 0.5665], ["Ga", 0.4988, 0.3334, 0.567], ["Ga", 0.6672, 0.6661, 0.5671], ["Ga", 0.8344, 0.0001, 0.5666], ["Ga", 0.6663, 0.1667, 0.5661], ["Ga", 0.8343, 0.5009, 0.5665], ["Ga", 0.9997, 0.8323, 0.5667], ["Ga", 0.0011, 0.3341, 0.5666], ["N", 0.0, 0.5, 0.5521], ["N", 0.1667, 0.8333, 0.5521], ["N", 0.0, 0.0, 0.5521], ["N", 0.1667, 0.3333, 0.5521], ["N", 0.3333, 0.6667, 0.5521], ["N", 0.3333, 0.1667, 0.5521], ["N", 0.5, 0.5, 0.5521], ["N", 0.6667, 0.8333, 0.5521], ["N", 0.5, 0.0, 0.5521], ["N", 0.6667, 0.3333, 0.5521], ["N", 0.8333, 0.6667, 0.5521], ["N", 0.8333, 0.1667, 0.5521], ["Ga", 0.0, 0.5, 0.5086], ["Ga", 0.1667, 0.8333, 0.5086], ["Ga", 0.0, 0.0, 0.5086], ["Ga", 0.1667, 0.3333, 0.5086], ["Ga", 0.3333, 0.6667, 0.5086], ["Ga", 0.3333, 0.1667, 0.5086], ["Ga", 0.5, 0.5, 0.5086], ["Ga", 0.6667, 0.8333, 0.5086], ["Ga", 0.5, 0.0, 0.5086], ["Ga", 0.6667, 0.3333, 0.5086], ["Ga", 0.8333, 0.6667, 0.5086], ["Ga", 0.8333, 0.1667, 0.5086], ["N", 0.1667, 0.6667, 0.4943], ["N", 0.3333, 1.0, 0.4943], ["N", 0.1667, 0.1667, 0.4943], ["N", 0.3333, 0.5, 0.4943], ["N", 0.5, 0.8333, 0.4943], ["N", 0.5, 0.3333, 0.4943], ["N", 0.6667, 0.6667, 0.4943], ["N", 0.8333, 1.0, 0.4943], ["N", 0.6667, 0.1667, 0.4943], ["N", 0.8333, 0.5, 0.4943], ["N", 0.0, 0.8333, 0.4943], ["N", 1.0, 0.3333, 0.4943], ["Ga", 0.1667, 0.6667, 0.4508], ["Ga", 0.3333, 1.0, 0.4508], ["Ga", 0.1667, 0.1667, 0.4508], ["Ga", 0.3333, 0.5, 0.4508], ["Ga", 0.5, 0.8333, 0.4508], ["Ga", 0.5, 0.3333, 0.4508], ["Ga", 0.6667, 0.6667, 0.4508], ["Ga", 0.8333, 1.0, 0.4508], ["Ga", 0.6667, 0.1667, 0.4508], ["Ga", 0.8333, 0.5, 0.4508], ["Ga", 0.0, 0.8333, 0.4508], ["Ga", 1.0, 0.3333, 0.4508], ["N", 0.0, 0.5, 0.4366], ["N", 0.1667, 0.8333, 0.4366], ["N", 0.0, 0.0, 0.4366], ["N", 0.1667, 0.3333, 0.4366], ["N", 0.3333, 0.6667, 0.4366], ["N", 0.3333, 0.1667, 0.4366], ["N", 0.5, 0.5, 0.4366], ["N", 0.6667, 0.8333, 0.4366], ["N", 0.5, 0.0, 0.4366], ["N", 0.6667, 0.3333, 0.4366], ["N", 0.8333, 0.6667, 0.4366], ["N", 0.8333, 0.1667, 0.4366], ["Ga", 0.0, 0.5, 0.393], ["Ga", 0.1667, 0.8333, 0.393], ["Ga", 0.0, 0.0, 0.393], ["Ga", 0.1667, 0.3333, 0.393], ["Ga", 0.3333, 0.6667, 0.393], ["Ga", 0.3333, 0.1667, 0.393], ["Ga", 0.5, 0.5, 0.393], ["Ga", 0.6667, 0.8333, 0.393], ["Ga", 0.5, 0.0, 0.393], ["Ga", 0.6667, 0.3333, 0.393], ["Ga", 0.8333, 0.6667, 0.393], ["Ga", 0.8333, 0.1667, 0.393], ["N", 0.1667, 0.6667, 0.3788], ["N", 0.3333, 1.0, 0.3788], ["N", 0.1667, 0.1667, 0.3788], ["N", 0.3333, 0.5, 0.3788], ["N", 0.5, 0.8333, 0.3788], ["N", 0.5, 0.3333, 0.3788], ["N", 0.6667, 0.6667, 0.3788], ["N", 0.8333, 1.0, 0.3788], ["N", 0.6667, 0.1667, 0.3788], ["N", 0.8333, 0.5, 0.3788], ["N", 0.0, 0.8333, 0.3788], ["N", 1.0, 0.3333, 0.3788], ["H", 0.3333, 1.0, 0.3561], ["H", 0.1667, 0.1667, 0.3561], ["H", 0.3333, 0.5, 0.3561], ["H", 0.5, 0.8333, 0.3561], ["H", 0.6667, 0.6667, 0.3561], ["H", 0.6667, 0.1667, 0.3561], ["H", 0.8333, 0.5, 0.3561], ["H", 0.0, 0.8333, 0.3561], ["H", 1.0, 0.3333, 0.3561], ["Ga", 0.9975, 0.4988, 0.9974], ["Ga", 0.1619, 0.8307, 0.9998], ["Ga", 0.996, 0.9958, 0.9991], ["Ga", 0.1644, 0.3344, 0.997], ["Ga", 0.3313, 0.6659, 0.9996], ["Ga", 0.3313, 0.167, 0.0069], ["Ga", 0.495, 0.5001, 0.9982], ["Ga", 0.6659, 0.8342, 0.0068], ["Ga", 0.4974, 0.0021, 0.9997], ["Ga", 0.6665, 0.3361, 0.9966], ["Ga", 0.8352, 0.67, 0.998], ["Ga", 0.8303, 0.169, 0.999], ["N", 0.1644, 0.6651, 0.0138], ["N", 0.3301, 0.9989, 0.0147], ["N", 0.1634, 0.1669, 0.0137], ["N", 0.3304, 0.499, 0.0137], ["N", 0.4986, 0.8356, 0.0144], ["N", 0.4998, 0.3354, 0.0135], ["N", 0.6644, 0.6654, 0.0138], ["N", 0.8323, 0.0023, 0.0146], ["N", 0.663, 0.169, 0.0136], ["N", 0.8316, 0.5008, 0.0129], ["N", 0.9985, 0.8331, 0.0147], ["N", 0.9992, 0.3335, 0.0134], ["Ga", 0.1654, 0.6654, 0.057], ["Ga", 0.3326, 0.9982, 0.0584], ["Ga", 0.1645, 0.1673, 0.0578], ["Ga", 0.3324, 0.4993, 0.057], ["Ga", 0.4983, 0.8334, 0.0583], ["Ga", 0.5024, 0.3354, 0.0577], ["Ga", 0.6669, 0.6648, 0.0578], ["Ga", 0.8348, 0.0022, 0.0582], ["Ga", 0.6666, 0.1678, 0.0569], ["Ga", 0.8337, 0.5, 0.0564], ["Ga", 0.9995, 0.8328, 0.0575], ["Ga", 0.0004, 0.3342, 0.0567], ["N", 0.0, 0.5, 0.072], ["N", 0.1667, 0.8333, 0.072], ["N", 0.0, 0.0, 0.072], ["N", 0.1667, 0.3333, 0.072], ["N", 0.3333, 0.6667, 0.072], ["N", 0.3333, 0.1667, 0.072], ["N", 0.5, 0.5, 0.072], ["N", 0.6667, 0.8333, 0.072], ["N", 0.5, 0.0, 0.072], ["N", 0.6667, 0.3333, 0.072], ["N", 0.8333, 0.6667, 0.072], ["N", 0.8333, 0.1667, 0.072], ["Ga", 0.0, 0.5, 0.1155], ["Ga", 0.1667, 0.8333, 0.1155], ["Ga", 0.0, 0.0, 0.1155], ["Ga", 0.1667, 0.3333, 0.1155], ["Ga", 0.3333, 0.6667, 0.1155], ["Ga", 0.3333, 0.1667, 0.1155], ["Ga", 0.5, 0.5, 0.1155], ["Ga", 0.6667, 0.8333, 0.1155], ["Ga", 0.5, 0.0, 0.1155], ["Ga", 0.6667, 0.3333, 0.1155], ["Ga", 0.8333, 0.6667, 0.1155], ["Ga", 0.8333, 0.1667, 0.1155], ["N", 0.1667, 0.6667, 0.1298], ["N", 0.3333, 1.0, 0.1298], ["N", 0.1667, 0.1667, 0.1298], ["N", 0.3333, 0.5, 0.1298], ["N", 0.5, 0.8333, 0.1298], ["N", 0.5, 0.3333, 0.1298], ["N", 0.6667, 0.6667, 0.1298], ["N", 0.8333, 1.0, 0.1298], ["N", 0.6667, 0.1667, 0.1298], ["N", 0.8333, 0.5, 0.1298], ["N", 0.0, 0.8333, 0.1298], ["N", 1.0, 0.3333, 0.1298], ["Ga", 0.1667, 0.6667, 0.1733], ["Ga", 0.3333, 1.0, 0.1733], ["Ga", 0.1667, 0.1667, 0.1733], ["Ga", 0.3333, 0.5, 0.1733], ["Ga", 0.5, 0.8333, 0.1733], ["Ga", 0.5, 0.3333, 0.1733], ["Ga", 0.6667, 0.6667, 0.1733], ["Ga", 0.8333, 1.0, 0.1733], ["Ga", 0.6667, 0.1667, 0.1733], ["Ga", 0.8333, 0.5, 0.1733], ["Ga", 0.0, 0.8333, 0.1733], ["Ga", 1.0, 0.3333, 0.1733], ["N", 0.0, 0.5, 0.1876], ["N", 0.1667, 0.8333, 0.1876], ["N", 0.0, 0.0, 0.1876], ["N", 0.1667, 0.3333, 0.1876], ["N", 0.3333, 0.6667, 0.1876], ["N", 0.3333, 0.1667, 0.1876], ["N", 0.5, 0.5, 0.1876], ["N", 0.6667, 0.8333, 0.1876], ["N", 0.5, 0.0, 0.1876], ["N", 0.6667, 0.3333, 0.1876], ["N", 0.8333, 0.6667, 0.1876], ["N", 0.8333, 0.1667, 0.1876], ["Ga", 0.0, 0.5, 0.2311], ["Ga", 0.1667, 0.8333, 0.2311], ["Ga", 0.0, 0.0, 0.2311], ["Ga", 0.1667, 0.3333, 0.2311], ["Ga", 0.3333, 0.6667, 0.2311], ["Ga", 0.3333, 0.1667, 0.2311], ["Ga", 0.5, 0.5, 0.2311], ["Ga", 0.6667, 0.8333, 0.2311], ["Ga", 0.5, 0.0, 0.2311], ["Ga", 0.6667, 0.3333, 0.2311], ["Ga", 0.8333, 0.6667, 0.2311], ["Ga", 0.8333, 0.1667, 0.2311], ["N", 0.1667, 0.6667, 0.2453], ["N", 0.3333, 1.0, 0.2453], ["N", 0.1667, 0.1667, 0.2453], ["N", 0.3333, 0.5, 0.2453], ["N", 0.5, 0.8333, 0.2453], ["N", 0.5, 0.3333, 0.2453], ["N", 0.6667, 0.6667, 0.2453], ["N", 0.8333, 1.0, 0.2453], ["N", 0.6667, 0.1667, 0.2453], ["N", 0.8333, 0.5, 0.2453], ["N", 0.0, 0.8333, 0.2453], ["N", 1.0, 0.3333, 0.2453], ["H", 0.3333, 1.0, 0.268], ["H", 0.1667, 0.1667, 0.268], ["H", 0.3333, 0.5, 0.268], ["H", 0.5, 0.8333, 0.268], ["H", 0.6667, 0.6667, 0.268], ["H", 0.6667, 0.1667, 0.268], ["H", 0.8333, 0.5, 0.268], ["H", 0.0, 0.8333, 0.268], ["H", 1.0, 0.3333, 0.268], ["O", 0.8336, 0.9792, 0.7239], ["O", 0.2915, 0.3524, 0.7536], ["Er", 0.337, 0.3013, 0.805], ["Er", 0.959, 0.1158, 0.6879], ["O", 0.6847, 0.1636, 0.7264], ["Er", 0.2479, 0.9667, 0.8146], ["O", 0.8348, 0.6856, 0.9578], ["Hf", 0.6837, 0.9903, 0.7478], ["O", 0.1459, 0.1325, 0.716], ["O", 0.66, 0.5041, 0.8839], ["O", 0.6751, 0.6478, 0.8352], ["Hf", 0.3192, 0.8111, 0.7471], ["O", 0.3241, 0.9767, 0.7249], ["O", 0.1592, 0.3176, 0.6668], ["O", 0.511, 0.8257, 0.7234], ["O", 0.349, 0.68, 0.9594], ["O", 0.0254, 0.9946, 0.6648], ["O", 0.3591, 0.5274, 0.7125], ["O", 0.5334, 0.6409, 0.902], ["Hf", 0.6523, 0.8531, 0.8862], ["O", 0.7075, 0.8859, 0.7823], ["O", 0.4848, 0.8753, 0.9044], ["O", 0.6893, 0.2017, 0.8454], ["O", 0.0267, 0.5245, 0.6648], ["O", 0.5224, 0.4932, 0.7839], ["Er", 0.6748, 0.4972, 0.6974], ["O", 0.939, 0.6342, 0.904], ["Er", 0.8673, 0.8197, 0.75], ["Er", 0.5237, 0.845, 0.8117], ["Hf", 0.9969, 0.4917, 0.9146], ["O", 0.2336, 0.8784, 0.9013], ["O", 0.386, 0.6825, 0.7756], ["O", 0.7414, 0.9803, 0.8476], ["Er", 0.9886, 0.1553, 0.9317], ["O", 0.6682, 0.338, 0.6639], ["O", 0.8334, 0.5121, 0.8336], ["O", 0.1182, 0.259, 0.7964], ["Hf", 0.3252, 0.8278, 0.9344], ["Hf", 0.6913, 0.4997, 0.8024], ["O", 0.7805, 0.3269, 0.8976], ["O", 0.7647, 0.0544, 0.9051], ["O", 0.8194, 0.8223, 0.895], ["Hf", 0.0818, 0.2011, 0.753], ["O", 0.8578, 0.5004, 0.7182], ["Er", 0.3001, 0.7653, 0.8687], ["Er", 0.6483, 0.1542, 0.9317], ["O", 0.8638, 0.6544, 0.7816], ["O", 0.006, 0.3186, 0.8998], ["Er", 0.0187, 0.8518, 0.9275], ["Hf", 0.2902, 0.1691, 0.8854], ["Er", 0.4992, 0.1702, 0.7527], ["Hf", 0.6324, 0.3205, 0.8662], ["Hf", 0.523, 0.7066, 0.6896], ["O", 0.3517, 0.6595, 0.6651], ["Hf", 0.0219, 0.6427, 0.8072], ["Hf", 0.1851, 0.9857, 0.6941], ["Er", 0.8959, 0.0634, 0.8083], ["O", 0.1565, 0.8288, 0.6662], ["Hf", 0.6557, 0.1723, 0.6824], ["O", 0.4757, 0.9969, 0.9591], ["Er", 0.8683, 0.3586, 0.7529], ["O", 0.8156, 0.1594, 0.959], ["O", 0.4858, 0.7298, 0.8539], ["O", 0.5061, 0.9736, 0.77], ["O", 0.3467, 0.1352, 0.7841], ["O", 0.6855, 0.3458, 0.776], ["O", 0.3186, 0.1529, 0.6673], ["O", 0.6755, 0.837, 0.6645], ["O", 0.8589, 0.1614, 0.7704], ["O", 0.9917, 0.4898, 0.957], ["O", 0.631, 0.6484, 0.7262], ["Er", 0.3363, 0.3211, 0.6978], ["O", 0.6547, 0.3364, 0.9557], ["O", 0.1709, 0.6649, 0.7194], ["O", 0.1158, 0.0727, 0.9079], ["O", 0.2102, 0.6158, 0.9092], ["O", 0.1859, 0.7888, 0.781], ["O", 0.9833, 0.989, 0.9595], ["O", 0.0262, 0.4708, 0.7876], ["O", 0.0249, 0.3065, 0.7231], ["O", 0.5077, 0.0122, 0.6642], ["O", 0.3177, 0.4606, 0.8333], ["O", 0.014, 0.8249, 0.717], ["O", 0.2492, 0.1329, 0.843], ["Er", 0.6722, 0.5286, 0.9316], ["Hf", 0.004, 0.6599, 0.6933], ["O", 0.8199, 0.1722, 0.6643], ["O", 0.4829, 0.1909, 0.8941], ["O", 0.0494, 0.799, 0.8346], ["O", 0.1675, 0.3297, 0.9562], ["Hf", 0.8292, 0.1913, 0.8704], ["Er", 0.1652, 0.4923, 0.693], ["Er", 0.8563, 0.6898, 0.8638], ["O", 0.5254, 0.3684, 0.8352], ["O", 0.5126, 0.5106, 0.6683], ["O", 0.9753, 0.2534, 0.8396], ["O", 0.0036, 0.0063, 0.7743], ["Er", 0.3343, 0.5084, 0.9287], ["O", 0.1374, 0.5968, 0.8393], ["O", 0.494, 0.5008, 0.9577], ["O", 0.5084, 0.3078, 0.7168], ["Hf", 0.4986, 0.5404, 0.8606], ["Hf", 0.4466, 0.565, 0.7536], ["Hf", 0.1259, 0.4235, 0.8211], ["O", 0.35, 0.3693, 0.891], ["O", 0.3859, 0.906, 0.8324], ["O", 0.8441, 0.6442, 0.6668], ["O", 0.1686, 0.8351, 0.9594]]}, "definitions": "The barrier for holes is the channel's valence edge less the insulator's, and that for electrons is the insulator's conduction edge less the channel's. By our own rule, the glass's valence edge passes over one filled level for every 20 anions, which in oxides usually puts it 0.2 to 0.7 eV under the highest, and with nitrogen can put it further. Its conduction edge passes over up to as many empty levels that are spread over fewer than ten atoms.", "notes_on_the_results": {"known_limit": "Against 12 measured cases on GaN and SiC, ten of this method's conduction edges were within about 0.8 eV, as often high as low. MgO's was about 3 eV too low, and that of an oxide of Al and Ti 1.5 eV too high. So a change in the barrier for electrons between insulators was no better than predicting none. Where our DFT code holds a lanthanide's 4f shell in the core, it uses pslibrary's PAW files with an added f projector. That projector was set by agreement with VASP, so a repeat in VASP isn't wholly independent. "}, "run_times": ["r²SCAN and HSE06 on the channel's crystal in our DFT code (4 atoms): 11 s on 16 vCPUs (Intel Xeon).", "melt, quench and vibrations of the glass with PET-MAD, 6 runs (99 atoms): 1,912 to 2,862 s each on 4 vCPUs (AMD EPYC).", "r²SCAN relaxation of the glass in our DFT code, 6 runs (99 atoms): 216 to 618 s each on 16 vCPUs (AMD EPYC, Intel Xeon).", "levels of the glass in our DFT code, once with HSE06 and twice with dielectric-dependent PBE0, 6 runs (99 atoms): 342 to 665 s each on 16 vCPUs (AMD EPYC, Intel Xeon).", "melt and quench of the insulator on the channel with PET-MAD, 10 runs (276 atoms): 792 to 3,692 s each on 16 vCPUs (AMD EPYC).", "r²SCAN relaxation of the stack in our DFT code, 10 runs (366 atoms): 374 to 838 s each on 16 vCPUs (AMD EPYC, Intel Xeon)."]}